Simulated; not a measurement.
{"material": "amorphous Al₅₁Ti₄₉ oxide", "nominal_atomic_percent": {"Al": 18.58, "O": 63.57, "Ti": 17.85}, "how_its_cells_were_made": "The learned potential PET-MAD-S 1.6 cooled 6 melts of about 97 atoms (starting temperature 3000 to 3700 K) at 66 to 82 K/ps, with its pressure corrected to DFT's, to 45% of their starting temperature, and then to 300 K in a few ps. VASP, in r²SCAN+rVV10 without spin, then relaxed each glass's atoms and volume at 0 K. Springs kept the hot anions from pairing. So fast a quench leaves more disorder than a real glass has, and the composition may really crystallise or unmix.", "cell": "Number 5 of 6. One cell's values scatter about the glass's.", "atoms_in_the_cell": {"Al": 18, "O": 61, "Ti": 17}, "structure": {"method": "A learned potential's quench, last relaxed in r²SCAN+rVV10 by our DFT code.", "cubic_cell_side_angstrom": 10.295, "positions_angstrom": {"Al": [[3.92, 7.49, 3.47], [9.16, 10.2, 4.46], [7.77, 5.49, 2.53], [4.3, 3.59, 10.17], [2.84, 6.47, 0.34], [2.67, 4.96, 3.14], [9.65, 2.63, 6.24], [10.21, 5.31, 4.62], [2.79, 9.04, 8.35], [6.22, 9.82, 2.98], [0.38, 6.73, 2.23], [10.2, 10.02, 7.44], [9.39, 3.86, 8.84], [7.07, 5.05, 9.48], [2.32, 1.57, 6.63], [8.99, 2.8, 3.46], [5.97, 7.91, 7.73], [9.89, 0.56, 1.45]], "O": [[7.14, 5.91, 0.9], [5.06, 3.39, 3.97], [1.85, 5.82, 1.73], [5.54, 3.95, 8.83], [7.56, 7.6, 6.73], [6.33, 0.76, 1.66], [1.09, 9.66, 1.02], [8.62, 1.66, 2.04], [5.15, 0.64, 4.04], [0.73, 7.91, 3.47], [9.75, 8.25, 8.29], [8.47, 0.14, 7.65], [4.23, 5.77, 3.35], [9.99, 9.32, 5.77], [9.96, 7.26, 0.74], [4.47, 6.92, 0.79], [5.64, 1.73, 6.85], [0.55, 4.18, 9.88], [6.66, 8.66, 1.54], [7.62, 3.76, 2.72], [8.97, 9.85, 0.28], [5.35, 8.42, 3.78], [5.83, 9.33, 6.42], [10.29, 0.08, 3.12], [8.59, 5.43, 8.44], [0.31, 3.75, 7.46], [0.58, 1.33, 6.67], [10.05, 6.58, 5.85], [8.83, 1.57, 4.88], [8.43, 2.76, 7.63], [6.24, 6.5, 8.88], [2.14, 9.73, 4.66], [8.06, 3.65, 10.13], [1.58, 5.12, 4.4], [3.15, 4.9, 9.86], [9.39, 3.85, 4.97], [3.59, 9.94, 9.73], [7.63, 9.34, 4.09], [2.95, 0.77, 2.19], [4.16, 7.86, 7.93], [2.16, 5.71, 7.55], [2.98, 8.31, 2.3], [5.49, 3.33, 1.1], [6.41, 8.89, 9.27], [1.91, 8.16, 6.98], [9.41, 5.86, 3.07], [5.36, 6.87, 5.91], [6.42, 4.21, 6.16], [3.32, 0.15, 7.04], [0.15, 3.4, 2.49], [2.99, 2.4, 10.21], [0.66, 1.69, 0.58], [4.05, 4.85, 6.07], [2.85, 3.38, 2.42], [2.97, 7.33, 4.95], [2.01, 7.69, 9.67], [6.92, 6.19, 3.96], [1.19, 10.03, 8.73], [6.94, 1.39, 9.65], [3.03, 2.94, 7.56], [3.12, 1.9, 5.07]], "Ti": [[6.67, 7.79, 4.96], [1.22, 8.25, 5.28], [7.13, 2.58, 1.18], [4.78, 0.35, 5.89], [1.89, 4.2, 8.37], [1.85, 9.59, 2.86], [2.47, 0.66, 0.27], [9.08, 6.86, 7.35], [7.16, 10.0, 0.23], [1.26, 3.31, 1.16], [3.88, 2.06, 3.46], [6.06, 7.37, 0.31], [5.03, 3.6, 7.08], [7.29, 1.39, 7.87], [0.34, 8.5, 9.98], [3.4, 6.73, 6.62], [5.46, 4.98, 4.73]]}}, "density": {"method": "The volume that VASP's r²SCAN+rVV10 gave after the learned potential's quench.", "known_error": "It was 4% from the measured density (root mean square) in 45 oxide glasses and dense films.", "g_per_cm3": 3.46}, "thermal_conductivity": {"method": "Calculated by the harmonic theory of Allen and Feldman, in r²SCAN+rVV10 without spin, by our plane-wave PAW DFT code. That relaxed the cell's atoms again at its volume, to 0.003 eV/Å, and found its force constants by perturbation theory, at 500 eV and Γ. They were interpolated to 4×4×4 wavevectors, with the long-ranged forces of the Born charges. A mode's diffusivity sums its couplings to the others by the heat flux, and we gave that sum's delta function a Gaussian's standard deviation of 1.4 meV, which is four spacings of the lower half of the modes. The modes have Bose–Einstein statistics, and the structure is frozen at every temperature. Anharmonicity, the long free paths of sound waves, any electrons' heat and a film's interfaces are left out.", "known_error": "It usually reads low, and it failed its check on films. For about 55 bulk oxide glasses at room temperature, it gave a median 0.8 of the measured value, and 0.65 to 1.1 for eight in ten. About a quarter of those were measured as diffusivities, which we multiplied by our own heat capacities. For 19 oxide and nitride films the median was 0.8 too, but that range was 0.5 to 1.6, and it predicted the changes between one laboratory's films no better than assuming none. In–Zn and In–Ga–Zn oxides read 0.45 to 0.75, and no oxide of Hf or Zr could be checked. Other temperatures are nearly unchecked, and the cold values can be much lower still, as Si₃N₄'s was at 100 K.", "cautions": ["Some of these results are doubtful; see the notes after them."], "at_300_k_w_per_m_k": 1.26, "along_x_y_and_z_at_300_k_w_per_m_k": [1.09, 1.37, 1.3], "by_temperature_w_per_m_k": {"100 K": 0.523, "150 K": 0.795, "200 K": 0.999, "250 K": 1.15, "300 K": 1.26, "400 K": 1.39, "500 K": 1.47, "600 K": 1.52}, "notes_on_the_results": {"cautions": ["In this cell, halving or doubling the Gaussian changes the value at 100 K by 10%."]}}, "dielectric_response": {"method": "Perturbation theory in r²SCAN+rVV10 by our DFT code, on a shifted 2×2×2 mesh, with the ions' part from the harmonic modes at Γ. One soft mode can dominate that part in a cell.", "known_error": "These weren't themselves checked against measurements. In 356 oxide cells both constants were a median 2% above those of a method in VASP, whose static constant erred by about 25% against measured oxides. That one was 1.6 to 1.8 times too high for five of nine films with much La or Zr, and only 0.4 to 0.6 of the four highest measured constants, those of Nb₂O₅, SrTa₂O₆, LaLuO₃ and a bismuth borate.", "electronic_dielectric_constant": 3.94, "static_dielectric_constant": 15.2, "mean_born_charges_e": {"Al": 3.11, "O": -2.17, "Ti": 4.49}}, "run_times": ["r²SCAN+rVV10 relaxation, perturbation theory with a field and Allen–Feldman sums in our DFT code (96 atoms): 378 s on 16 vCPUs (AMD EPYC)."]}